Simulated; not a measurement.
{"formula": "Rb7NaSi8", "space_group": "Pa-3", "property": "lattice thermal conductivity", "of": {"temperature_K": 300}, "method": {"name": "the phonons' Boltzmann equation with three-phonon, four-phonon and isotope scattering, and wave-like tunnelling between branches, on forces from r²SCAN", "program": "The DFT code, phono3py 4.13 and FourPhonon 1.3, with our own scripts for the force constants", "known_error": "In our test of r²SCAN near 300 K on 7 crystals with such strongly damped phonons, it was typically a factor of 1.4 from the measured value, and mostly too low."}, "notes": ["The crystal is taken as perfectly ordered, and any mixing of its elements on one kind of site, as in a solid solution, would usually lower the conductivity, and greatly if their masses differ widely.", "The conductivity is a mean over directions, for the perfect lattice as it is at 0 K, whether or not that survives to this temperature.", "The force constants were fitted to the forces in 22 randomly displaced supercells, with Born charges found by perturbation theory with r²SCAN.", "The strongest bonds set the cubic forces' share, which says little of a loosely held atom.", "The carriers' medians are weighted by the heat that each mode carries, and that of the free path needn't be the product of the other two. These medians follow whichever modes still carry the heat, so more scattering can raise them.", "Branches are counted from the lowest at each wavevector.", "The phonons' mesh has 125 wavevectors, and a listed mode's share of the heat is that of all its equivalent wavevectors together. The modes nearest Γ also stand for the longer waves that the mesh misses, so their shares, and those of the lowest frequencies, depend on the mesh. The four-phonon rates are sampled at random, so the lifetime and share of a mode that is scattered mostly that way can be far off.", "Tunnelling between branches is in the conductivity, and is left out of the shares of the heat and of the medians.", "An element's sites are numbered in the order in which the structure lists them.", "Wavevectors q are in the reciprocal axes of the conventional cell.", "The remaining notes are on the crystal's structure and ground state.", "The gap in r²SCAN is typically 20 to 30% too narrow, by our tests."], "caution": "Some of these results are doubtful; see the notes after them.", "structure": {"cell": {"a": 13.074}, "sites": [["Rb", "4a", 0, 0, 0], ["Rb", "24d", 0.042, 0.2254, 0.3132], ["Na", "4b", 0.5, 0.5, 0.5], ["Si", "8c", 0.3017, 0.3017, 0.3017], ["Si", "24d", 0.0616, 0.7013, 0.9231]], "relaxed_in": "r²SCAN", "starting_structure": "a calculated one from the Materials Project"}, "values": {"conductivity_W_per_m_K": 0.29, "isotopically_pure_conductivity_W_per_m_K": 0.29, "conductivity_in_100_nm_grains_W_per_m_K": 0.27, "frequency_below_which_heat_is_carried_in_100_nm_grains_cm-1": {"50%": 22, "90%": 71}, "percent_of_heat_by_the_lowest_three_branches_in_100_nm_grains": 58, "lattice_thermal_diffusivity_mm2_per_s": 0.27, "isochoric_heat_capacity_MJ_per_m3_K": 1.1, "heat_carriers": {"median_free_path_nm": 16, "median_speed_km_per_s": 1.6, "median_lifetime_ps": 7.9, "percent_of_heat_capacity_that_carries_half_the_heat": 0.24}, "frequency_below_which_heat_is_carried_cm-1": {"50%": 18, "90%": 67}, "percent_of_heat_by_frequency_cm-1": {"0 to 10": 17, "10 to 20": 36, "20 to 30": 16, "30 to 40": 8, "40 to 50": 6, "50 to 60": 4, "60 to 70": 3, "70 to 80": 2, "80 to 90": 2, "over 90": 5}, "percent_of_heat_by_branch": {"1": 17, "2": 23, "3": 24, "4": 1, "5": 0, "6": 0, "7 to 192": 34}, "modes_that_carry_the_most_heat": [{"branch": 3, "at": "q = (1/5, 0, 0)", "equivalent_wavevectors": 6, "frequency_cm-1": 16, "speed_km_per_s": 3.0, "lifetime_ps": 13, "percent_of_heat": 12.9}, {"branch": 3, "at": "q = (1/5, 1/5, 0)", "equivalent_wavevectors": 12, "frequency_cm-1": 22, "speed_km_per_s": 2.5, "lifetime_ps": 8.4, "percent_of_heat": 10.7}, {"branch": 2, "at": "q = (1/5, 0, 0)", "equivalent_wavevectors": 6, "frequency_cm-1": 9, "speed_km_per_s": 1.7, "lifetime_ps": 27, "percent_of_heat": 9.0}, {"branch": 1, "at": "q = (1/5, 0, 0)", "equivalent_wavevectors": 6, "frequency_cm-1": 9, "speed_km_per_s": 1.7, "lifetime_ps": 25, "percent_of_heat": 8.2}, {"branch": 2, "at": "q = (1/5, 1/5, 0)", "equivalent_wavevectors": 12, "frequency_cm-1": 12, "speed_km_per_s": 1.6, "lifetime_ps": 14, "percent_of_heat": 6.8}, {"branch": 1, "at": "q = (1/5, 1/5, 0)", "equivalent_wavevectors": 12, "frequency_cm-1": 12, "speed_km_per_s": 1.6, "lifetime_ps": 9.3, "percent_of_heat": 4.7}, {"branch": 7, "at": "q = (1/5, 1/5, 1/5)", "equivalent_wavevectors": 8, "frequency_cm-1": 27, "speed_km_per_s": 2.0, "lifetime_ps": 6.4, "percent_of_heat": 2.9}, {"branch": 2, "at": "q = (2/5, 0, 0)", "equivalent_wavevectors": 6, "frequency_cm-1": 17, "speed_km_per_s": 1.3, "lifetime_ps": 13, "percent_of_heat": 1.8}], "heat_capacity_weighted_anharmonic_linewidth_percent_of_frequency": 5.5, "that_linewidth_without_four_phonon_scattering_percent": 3.4, "cubic_forces_at_classical_thermal_displacements_percent_of_harmonic": 22, "four_phonon_percent_of_heat_carrying_phonons_scattering": 16, "tunnelling_percent_of_conductivity": 51}, "ground_state": {"method": "r²SCAN", "program": "dft", "energy_above_hull_meV_per_atom": 0, "magnetic_order": "none"}, "notes_on_the_results": {"notes": ["The conductivity would be 13% higher without four-phonon scattering, and 1% higher in the relaxation-time approximation.", "Our own correction for the longest sound waves, which phono3py's mesh samples poorly, gives 10% of the conductivity.", "The grains' walls are taken to scatter every phonon. The conductivity in grains includes 0.15 W/(m K) of tunnelling, which was calculated again with the walls' scattering added to the modes' widths.", "Tunnelling isn't calculated again for the mean values without four-phonon scattering and with one isotope of each element, but is held at 0.15 W/(m K).", "By the fitted force constants, the lowest optical mode at Γ is 22 cm⁻¹, with 95% of its kinetic energy on Rb (71% on Rb1 and 24% on Rb2); and the lowest mode of the waves that double the cell, at X, is 20 cm⁻¹, moving the atoms mostly across the wavevector, with 82% of its kinetic energy on Rb (48% on Rb2 and 34% on Rb1) and 16% on Si (12% on Si2). Under 40 cm⁻¹ the fit can be off by tens of cm⁻¹, and can hide a weak instability. A mode can be low because its atoms are heavy, so these shares needn't show which atom is held most loosely.", "At 300 K its phonons are strongly damped. Heat then also shifts their frequencies, which is left out, and can change the value by a third or more.", "A separate calculation of its harmonic spectrum, by frozen waves, found no imaginary mode at its own wavevectors."]}, "run_times": {"this_property": ["Drawing of randomly displaced supercells: 3 s on 4 vCPUs (AMD EPYC).", "r²SCAN single point, 26 runs: from 16 s (192 atoms, 1 k-point) to 3.1 min (320 atoms, 2 k-points) on 16 vCPUs, summing to 36 min.", "r²SCAN DFPT permittivity and Born charges with their ground state (64 atoms, 2×2×2 k-mesh, further k-points of its own for the field's response): 2.0 min on 16 vCPUs (Intel Xeon).", "phono3py and FourPhonon, phonon Boltzmann transport with three-phonon scattering and randomly sampled four-phonon processes, after a fit of force constants to given forces (64 atoms, 125 three-phonon q-points): 8.4 min on 16 vCPUs (Intel Xeon).", "Together these used 13 vCPU-hours."]}}